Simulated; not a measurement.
{"formula": "Sc3RhB7", "space_group": "Cmcm", "property": "relaxed structure and formation energy", "method": {"name": "r²SCAN", "program": "dft", "known_error": "On alloys and other crystals with few anions or none in our tests, it missed measured formation enthalpies by 0.05 eV per atom and volumes by 1.5% on average. Its competing phases and elements may have used any of our builds. Put on one zero, their energies agreed within 0.13 meV per atom in nine of ten, but about one magnetic run in fifty ended in another state."}, "notes": ["A learned potential took the relaxation's first steps, and DFT finished it. No distortion of lower symmetry was looked for, except any that an order of spins or orbitals brings, so the crystal may be unstable against one.", "The hull is built from a list of measured and predicted phases of these elements, in the same method. Most of those were relaxed by a learned potential and then loosely by DFT, which in a few left the potential's cell as it was.", "In our tests the cohesive energies of 22 transition metals missed by 0.4 eV per atom on average, and a compound carries its elements' errors in proportion.", "The states at the Fermi level are averaged over about 0.1 eV.", "A label such as Sc1 counts that element's sites, in the structure's order.", "The formation energy is relative to hcp Sc (ferromagnetic in r²SCAN, unlike the real metal; the moments lower that metal by about 40 meV per Sc atom), fcc Rh and α-rhombohedral B.", "Our list of phases has no other structure of this formula, so none was compared."], "structure": {"cell": {"a": 3.322, "b": 14.902, "c": 9.022}, "sites": [["Sc", "4c", 0, 0.2499, 0.25], ["Sc", "8f", 0, 0.1078, 0.5568], ["Rh", "4c", 0, 0.0512, 0.25], ["B", "4c", 0, 0.4442, 0.25], ["B", "8f", 0, 0.272, 0.533], ["B", "8f", 0, 0.3662, 0.6505], ["B", "8f", 0, 0.4835, 0.5938]], "relaxed_in": "r²SCAN", "before_relaxation": {"source": "a calculated one from the Alexandria database", "space_group": "Cmcm", "cell": {"a": 3.332, "b": 14.932, "c": 9.037}, "sites": [["Sc", "4c", 0, 0.2494, 0.25], ["Sc", "8f", 0, 0.1079, 0.5569], ["Rh", "4c", 0, 0.051, 0.25], ["B", "4c", 0, 0.4437, 0.25], ["B", "8f", 0, 0.272, 0.5323], ["B", "8f", 0, 0.3657, 0.6506], ["B", "8f", 0, 0.4837, 0.5935]]}}, "values": {"formation_energy_eV_per_atom": -0.79, "energy_above_hull_meV_per_atom": 54, "cohesive_energy_eV_per_atom": 6.32, "band_gap_eV": 0.0, "states_at_fermi_level_per_eV_per_atom": 0.27, "unenhanced_sommerfeld_coefficient_mJ_per_K2_per_mol_of_atoms": 0.63, "density_g_per_cm3": 4.66, "volume_Å3_per_atom": 10.15, "magnetic_order": "none", "dimensions_of_bonding": 3, "is_polar": false, "nearest_neighbours_Å": {"B–B": 1.76, "Rh–B": 2.24, "Sc–B": 2.46}, "neighbours": {"Sc1": "11 B at 2.56 to 2.89 Å, 1 Rh at 2.96 Å and 8 Sc (4 at 3.21, 2 at 3.32 and 2 at 3.48 Å)", "Sc2": "11 B at 2.46 to 2.57 Å, 2 Rh at 2.89 and 2.94 Å and 7 Sc at 3.21 to 3.49 Å", "Rh": "10 B (4 at 2.24, 4 at 2.25 and 2 at 2.30 Å) and 5 Sc (2 at 2.89, 2 at 2.94 and 1 at 2.96 Å)", "B1": "2 B at 1.77 Å (105° apart), 2 Rh at 2.30 Å and 5 Sc (4 at 2.53 and 1 at 2.89 Å)", "B2": "3 B (1 at 1.76 and 2 at 1.88 Å) and 6 Sc (1 at 2.46, 3 at 2.57 and 2 at 2.59 Å)", "B3 and B4": "3 B at 1.76 to 1.82 Å, 2 Rh at 2.24 to 2.25 Å and 4 Sc at 2.51 to 2.56 Å"}, "shortest_distances_of_other_pairs_Å": {"Rh–Rh": 3.32}, "lowest_mixture_of_other_formulas": [{"formula": "Sc2RhB6", "space_group": "Pbam", "share_of_atoms": 0.526, "formation_energy_eV_per_atom": -0.787, "structure_is_from": "the Materials Project"}, {"formula": "ScB2", "space_group": "P6/mmm", "share_of_atoms": 0.409, "formation_energy_eV_per_atom": -0.903, "structure_is_from": "the Materials Project"}, {"formula": "Sc3Rh5B2", "space_group": "P4/mbm", "share_of_atoms": 0.065, "formation_energy_eV_per_atom": -0.943, "structure_is_from": "the Materials Project"}], "energy_above_that_mixture_meV_per_atom": 54}, "notes_on_the_results": {"notes": ["No lower state came from starting with parallel or opposed spins."]}, "run_times": {"relaxation_and_ground_state": ["The learned potential PET-MAD, first guess at the structure, which DFT may not use (22 atoms): 16 s on 4 vCPUs (AMD EPYC).", "r²SCAN single point, 3 runs (22 atoms): from 11 s (160 k-points, light settings) to 22 s (40 k-points, spin-polarised) on 4 vCPUs (AMD EPYC), summing to 48 s.", "r²SCAN single point, 9 runs: from 10 s (22 atoms, 192 k-points, spin-polarised, light settings) to 28 s (44 atoms, 80 k-points, spin-polarised, light settings) on 16 vCPUs (AMD EPYC), summing to 2.9 min.", "r²SCAN relaxation (22 atoms, 180 k-points, 5 steps): 14 s on 16 vCPUs (AMD EPYC).", "r²SCAN single point with band energies (22 atoms, 240 k-points, bands at 208 k-points): 16 s on 16 vCPUs (AMD EPYC).", "Together these used 58 vCPU-minutes."]}}